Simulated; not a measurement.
{"formula": "Tl2Re3S6", "space_group": "C2/c", "property": "electric field gradients and quadrupole couplings", "method": {"name": "r²SCAN", "program": "dft", "known_error": "In our tests on 74 crystals, 83 quadrupole couplings of various elements lay typically 10% from the measured ones, and within 25% four times in five, though small ones can be far off."}, "notes": ["The gradients are for atoms at rest. Vzz is the tensor's principal value of largest size. A coupling is the size of eQVzz/h, for the isotope's tabulated quadrupole moment Q (Stone, IAEA, INDC(NDS)-0833, 2021). A site's number counts its element's sites in the structure's order. The gradients are calculated with harder PAW data than usual, which can change the gradients at elements other than Re by about a tenth.", "Spin–orbit coupling is left out, which can move the gradients at and beside Tl and Re. In our tests it moved some heavy elements' by next to nothing, and Bi's in Bi₂Se₃ by over half.", "The remaining notes are on the crystal's structure and ground state.", "The gap in r²SCAN is typically 20 to 30% too narrow, by our tests.", "With spin–orbit coupling a gap in r²SCAN is usually too narrow, so it needn't be nearer the real one than the gap without."], "caution": "Some of these results are doubtful; see the notes after them.", "structure": {"cell": {"a": 16.83, "b": 9.721, "c": 11.889, "beta": 90.39}, "sites": [["Tl", "4e", 0, 0.09, 0.25], ["Tl", "4e", 0, 0.7008, 0.25], ["Tl", "8f", 0.1089, 0.2458, 0.4879], ["Re", "8f", 0.158, 0.3484, 0.0215], ["Re", "8f", 0.2073, 0.1726, 0.8709], ["Re", "8f", 0.209, 0.1076, 0.085], ["S", "8f", 0.0342, 0.4732, 0.0718], ["S", "8f", 0.0865, 0.1374, 0.978], ["S", "8f", 0.1471, 0.0788, 0.6969], ["S", "8f", 0.1636, 0.4023, 0.825], ["S", "8f", 0.1675, 0.2817, 0.2159], ["S", "8f", 0.2424, 0.4556, 0.5606]], "relaxed_in": "r²SCAN", "starting_structure": "a calculated one from the Materials Project"}, "values": {"sites": {"Tl1": {"Vzz_1e21_V_per_m2": 22.2, "asymmetry": 0.66}, "Tl2": {"Vzz_1e21_V_per_m2": 3.67, "asymmetry": 0.64}, "Tl3": {"Vzz_1e21_V_per_m2": -13.4, "asymmetry": 0.63}, "Re1": {"Vzz_1e21_V_per_m2": 7.21, "asymmetry": 0.44, "Vzz_axis": "towards a neighbouring S", "isotope": "187Re", "quadrupole_coupling_size_MHz": 338, "highest_NQR_line_MHz": 98.0}, "Re2": {"Vzz_1e21_V_per_m2": -8.39, "asymmetry": 0.13, "Vzz_axis": "towards a neighbouring S", "isotope": "187Re", "quadrupole_coupling_size_MHz": 394, "highest_NQR_line_MHz": 118}, "Re3": {"Vzz_1e21_V_per_m2": -8.64, "asymmetry": 0.7, "Vzz_axis": "towards a neighbouring S", "isotope": "187Re", "quadrupole_coupling_size_MHz": 405, "highest_NQR_line_MHz": 113}, "S1": {"Vzz_1e21_V_per_m2": 22.9, "asymmetry": 0.5, "isotope": "33S", "quadrupole_coupling_size_MHz": 38.4, "highest_NQR_line_MHz": 20.0}, "S2": {"Vzz_1e21_V_per_m2": 1.46, "asymmetry": 0.21, "isotope": "33S", "quadrupole_coupling_size_MHz": 2.45, "highest_NQR_line_MHz": 1.23}, "S3": {"Vzz_1e21_V_per_m2": -7.92, "asymmetry": 0.98, "isotope": "33S", "quadrupole_coupling_size_MHz": 13.3, "highest_NQR_line_MHz": 7.63}, "S4": {"Vzz_1e21_V_per_m2": 0.54, "asymmetry": 0.97, "isotope": "33S", "quadrupole_coupling_size_MHz": 0.907, "highest_NQR_line_MHz": 0.52}, "S5": {"Vzz_1e21_V_per_m2": -1.27, "asymmetry": 0.62, "isotope": "33S", "quadrupole_coupling_size_MHz": 2.13, "highest_NQR_line_MHz": 1.13}, "S6": {"Vzz_1e21_V_per_m2": -1.45, "asymmetry": 0.96, "isotope": "33S", "quadrupole_coupling_size_MHz": 2.43, "highest_NQR_line_MHz": 1.39}}}, "ground_state": {"method": "r²SCAN", "program": "dft", "energy_above_hull_meV_per_atom": 0, "magnetic_order": "none"}, "notes_on_the_results": {"notes": ["By Löwdin's projections, Re1's d orbitals hold 5.83 electrons, and dxy + dx²−y² − (dxz + dyz)/2 − dz² is +0.03, with z along the axis of Vzz; Re2's d orbitals hold 5.81 electrons, and dxy + dx²−y² − (dxz + dyz)/2 − dz² is −0.02, with z along the axis of Vzz; Re3's d orbitals hold 5.81 electrons, and dxy + dx²−y² − (dxz + dyz)/2 − dz² is −0.03, with z along the axis of Vzz. These counts move charge from anions to cations, so they compare only between sites with like neighbours, and to about 0.03 electron. A positive imbalance makes Vzz more positive, but uneven p orbitals, which aren't counted, often outweigh it.", "Where the asymmetry is near 1, Vzz's sign and axis say little.", "The remaining notes are on the crystal's structure and ground state.", "The ground state's band edges weren't searched for again with spin–orbit coupling, so its gap with that may be too wide."]}, "run_times": {"this_property": ["r²SCAN single point with electric field gradients (44 atoms, 48 k-points, 800 eV cutoff): 2.3 min on 16 vCPUs (AMD EPYC).", "r²SCAN single point (44 atoms, 48 k-points): 52 s on 16 vCPUs (AMD EPYC).", "Together these used 51 vCPU-minutes."]}}